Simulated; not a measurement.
{"formula": "Ag(XeF2)2(PF6)", "space_group": "I4/mcm", "property": "Seebeck coefficient against doping and temperature", "of": {"carriers": "holes"}, "method": {"name": "Boltzmann equation at a constant relaxation time, on r²SCAN's bands with spin–orbit coupling and without rVV10", "program": "The DFT code and BoltzTraP2 26.3.1", "known_error": "In our only tests with gaps over 1 eV in r²SCAN, on three oxides and TiCoSb, whose gaps reach 2.2 eV, it fell short of all 14 measured coefficients, typically by a third."}, "notes": ["BoltzTraP2 interpolated the bands from 136 k-points that symmetry leaves distinct, and misses further points near the edges by about 1 meV.", "Each mass is that of one parabolic band with as many holes and the same conductivity or Seebeck coefficient.", "The values without an axis are for grains of all orientations side by side.", "While one sign of carrier conducts, the coefficient depends on how the relaxation time changes with energy, and not on its length. The second set of values has scattering in proportion to the density of states, which in doped crystals missed measurements by more, nearly always falling short, and sometimes had the wrong sign.", "The highest power factor is sought among the dopings of 10¹⁷ to 10²¹ per cm³ that give the coefficient the carriers' own sign, and leave the Fermi level within 0.5 eV of the gap.", "Doping only moves the Fermi level in the static crystal's bands, which is crude at 10²¹ per cm³. Phonon drag and polarons are left out, and whether the crystal can be so doped or so heated isn't calculated.", "The remaining notes are on the crystal's structure and ground state.", "A measured crystal that otherwise matches it is reported with a distortion to a lower symmetry, which the calculated one lacks.", "r²SCAN+rVV10 puts Cu's and Ag's filled d levels too high, so such a compound's gap is typically 1 to 2 eV too narrow, and can close."], "caution": "Some of these results are doubtful; see the notes after them.", "structure": {"cell": {"a": 8.211, "c": 12.675}, "sites": [["Ag", "4d", 0, 0.5, 0], ["P", "4c", 0, 0, 0], ["Xe", "8e", 0.25, 0.25, 0.25], ["F", "8f", 0, 0, 0.1276], ["F", "16k", 0.0838, 0.1786, 0], ["F", "16l", 0.116, 0.616, 0.1464]], "relaxed_in": "r²SCAN+rVV10", "starting_structure": "a measured one from the Crystallography Open Database"}, "values": {"net_doping_per_cm3": [1e+18, 1e+19, 1e+20, 1e+21], "seebeck_coefficient_microvolt_per_K": {"300 K": [619, 420, 222, 50], "600 K": [679, 481, 283, 95], "900 K": [716, 518, 320, 127]}, "seebeck_coefficient_with_scattering_by_density_of_states_microvolt_per_K": {"300 K": [604, 405, 208, 25], "600 K": [655, 456, 258, 60], "900 K": [688, 489, 291, 94]}, "seebeck_coefficient_by_axis_microvolt_per_K": {"a": {"300 K": [618, 420, 222, 48], "600 K": [678, 479, 281, 93], "900 K": [713, 515, 317, 124]}, "c": {"300 K": [619, 421, 223, 52], "600 K": [681, 482, 285, 97], "900 K": [719, 520, 322, 130]}}, "conductivity_over_relaxation_time_1e18_per_ohm_m_s": {"300 K": [0.034, 0.34, 3.4, 26], "600 K": [0.029, 0.29, 2.8, 22], "900 K": [0.023, 0.23, 2.3, 19]}, "conductivity_over_relaxation_time_by_axis_1e18_per_ohm_m_s": {"a": {"300 K": [0.026, 0.26, 2.6, 20], "600 K": [0.022, 0.22, 2.1, 17], "900 K": [0.018, 0.17, 1.7, 14]}, "c": {"300 K": [0.05, 0.5, 4.9, 39], "600 K": [0.042, 0.42, 4.1, 33], "900 K": [0.034, 0.34, 3.4, 28]}}, "undoped_seebeck_coefficient_microvolt_per_K": {"900 K": 341}, "undoped_seebeck_coefficient_with_scattering_by_density_of_states_microvolt_per_K": {"900 K": 340}, "undoped_seebeck_coefficient_by_axis_microvolt_per_K": {"a": {"900 K": 112}, "c": {"900 K": 682}}, "undoped_conductivity_over_relaxation_time_1e18_per_ohm_m_s": {"900 K": 0.00044}, "undoped_conductivity_over_relaxation_time_by_axis_1e18_per_ohm_m_s": {"a": {"900 K": 0.0004}, "c": {"900 K": 0.00053}}, "undoped_carriers_of_each_sign_per_cm3": {"900 K": 1.3e+16}, "fermi_level_below_the_valence_band_top_eV": {"300 K": [-0.13, -0.07, -0.01, 0.12], "600 K": [-0.31, -0.19, -0.07, 0.1], "900 K": [-0.51, -0.33, -0.15, 0.07]}, "conductivity_mass_in_electron_masses": {"300 K": [0.82, 0.82, 0.84, 1.1], "600 K": [0.99, 0.99, 1.0, 1.3], "900 K": [1.2, 1.2, 1.2, 1.5]}, "seebeck_mass_in_electron_masses": {"300 K": [2.6, 2.6, 2.5, 1.7], "600 K": [2.1, 2.1, 2.1, 1.7], "900 K": [1.9, 1.9, 1.8, 1.6]}, "highest_power_factor_over_relaxation_time_1e10_W_per_m_K2_s": {"300 K": 18, "600 K": 29, "900 K": 35}, "doping_at_that_power_factor_per_cm3": {"300 K": 2e+20, "600 K": 3e+20, "900 K": 5e+20}, "seebeck_coefficient_at_that_power_factor_microvolt_per_K": {"300 K": 174, "600 K": 179, "900 K": 186}, "gap_of_these_bands_eV": 1.67}, "ground_state": {"method": "r²SCAN+rVV10", "program": "dft", "energy_above_hull_meV_per_atom": 0, "magnetic_order": "none"}, "notes_on_the_results": {"notes": ["The bands have a gap of 1.67 eV, against a gap of 1.71 eV without spin–orbit coupling.", "Within 0.3 eV of their top, the valence bands have maxima at Γ (one valley, shared by 2 bands).", "The undoped values hang on the gap, and the coefficient above all on the assumption that electrons and holes have the same relaxation time. At 900 K they hold only for a perfect crystal, since a real one's defects can outnumber so few carriers. At 900 K the coefficient can be tens of μV/K off, since the sums count no state over 18 kT from the Fermi level. At 300 and 600 K the gap is too wide for the sums to give them.", "The remaining notes are on the crystal's structure and ground state.", "Its volume ends 6% smaller than in the measured structure from which it began. The calculation leaves out thermal and zero-point expansion.", "The crystal's relaxation began in space group I-4c2 with 28 atoms in the primitive cell, and ended within 0.03 Å of the higher symmetry of space group I4/mcm."]}, "run_times": {"this_property": ["r²SCAN single point (28 atoms, 3×3×3 k-mesh): 19 s on 4 vCPUs (AMD EPYC).", "r²SCAN single point (28 atoms, 5×5×5 k-mesh): 17 s on 16 vCPUs (AMD EPYC).", "r²SCAN single point with band energies, 2 runs (28 atoms, 3×3×3 k-mesh): 15 s (bands at 19 k-points) and 19 s (bands at 37 k-points) on 16 vCPUs (AMD EPYC).", "r²SCAN single point with band energies (28 atoms, 3×3×3 k-mesh, bands at 6 k-points): 24 s on 4 vCPUs (AMD EPYC).", "r²SCAN+SOC single point with band energies, 3 runs (28 atoms, 3×3×3 k-mesh): from 41 s (bands at 38 k-points) to 4.6 min (bands at 120 k-points) on 16 vCPUs, summing to 6.7 min.", "BoltzTraP2, band interpolation and Boltzmann transport (28 atoms, 12 bands, 136 irreducible k-points): 5 s on 4 vCPUs (AMD EPYC).", "BoltzTraP2, band interpolation and search for valleys (28 atoms, 12 bands, 136 irreducible k-points): 2 s on 4 vCPUs (AMD EPYC).", "Together these used 2.1 vCPU-hours."]}}